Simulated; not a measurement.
{"formula": "Au2P3", "space_group": "C2/m", "property": "Seebeck coefficient against doping and temperature", "of": {"carriers": "holes"}, "method": {"name": "Boltzmann equation at a constant relaxation time, on r²SCAN's bands with spin–orbit coupling", "program": "The DFT code and BoltzTraP2 26.3.1", "known_error": "In our tests on six undoped semimetals at 300 K, it had the wrong sign in four, and missed the measured coefficients by 9 to 177 μV/K. In later tests with the DFT code on ScAs and WSi₂, whose bands overlap by over 1 eV, it had the right signs, and missed their small coefficients by up to 7 μV/K. Our only test on a doped crystal whose bands overlap by over 0.1 eV in r²SCAN was Cu₃SbSe₄, which is really a semiconductor, and there it missed measured coefficients by up to 340 μV/K."}, "notes": ["BoltzTraP2 interpolated the bands from 527 k-points that symmetry leaves distinct, and misses further points near the edges by about 2 meV.", "Each mass is that of one parabolic band with as many holes and the same conductivity or Seebeck coefficient. Those are of the holes alone, and count the undoped crystal's own among them.", "The values without an axis are for grains of all orientations side by side. In so low a symmetry the axes are the conductivity's principal ones, which are found anew at each doping and temperature.", "While one sign of carrier conducts, the coefficient depends on how the relaxation time changes with energy, and not on its length. The second set of values has scattering in proportion to the density of states, which in doped crystals missed measurements by more, nearly always falling short, and sometimes had the wrong sign. Among undoped semimetals it had the measured sign in CoSi, NbP, NbAs, TaAs and ScAs, but on r²SCAN's bands not in Fe₂VAl.", "Doping only moves the Fermi level in the static crystal's bands, which is crude at 10²¹ per cm³. Phonon drag and polarons are left out, and whether the crystal can be so doped or so heated isn't calculated."], "caution": "Some of these results are doubtful; see the notes after them.", "structure": {"cell": {"a": 5.892, "b": 14.453, "c": 4.736, "beta": 107.67}, "sites": [["Au", "4e", 0.25, 0.25, 0], ["Au", "4h", 0, 0.1099, 0.5], ["P", "4i", 0.318, 0, 0.0327], ["P", "8j", 0.1714, 0.378, 0.6789]], "relaxed_in": "r²SCAN", "starting_structure": "a measured one from the Crystallography Open Database"}, "values": {"net_doping_per_cm3": [1e+18, 1e+19, 1e+20, 1e+21], "seebeck_coefficient_microvolt_per_K": {"300 K": [8, 11, 31, 25], "600 K": [13, 18, 55, 46], "900 K": [10, 15, 56, 63]}, "seebeck_coefficient_with_scattering_by_density_of_states_microvolt_per_K": {"300 K": [-35, -33, -25, 10], "600 K": [-57, -58, -50, 14], "900 K": [-53, -54, -58, 6]}, "seebeck_coefficient_by_axis_microvolt_per_K": {"best conducting": {"300 K": [4, 8, 41, 24], "600 K": [9, 16, 70, 44], "900 K": [12, 19, 75, 61]}, "second": {"300 K": [26, 22, -7, 29], "600 K": [43, 40, 13, 54], "900 K": [41, 40, 23, 73]}, "third": {"300 K": [3, 7, 22, 29], "600 K": [-20, -14, 24, 48], "900 K": [-56, -50, -4, 66]}}, "conductivity_over_relaxation_time_1e18_per_ohm_m_s": {"300 K": [12, 12, 15, 58], "600 K": [14, 14, 16, 56], "900 K": [16, 16, 18, 53]}, "conductivity_over_relaxation_time_by_axis_1e18_per_ohm_m_s": {"best conducting": {"300 K": [25, 25, 32, 140], "600 K": [28, 28, 34, 130], "900 K": [32, 33, 37, 120]}, "second": {"300 K": [7.0, 7.2, 7.3, 29], "600 K": [8.3, 8.4, 9.2, 28], "900 K": [10, 10, 11, 26]}, "third": {"300 K": [3.7, 3.7, 4.4, 11], "600 K": [4.4, 4.4, 4.6, 11], "900 K": [5.7, 5.7, 5.3, 11]}}, "undoped_seebeck_coefficient_microvolt_per_K": {"300 K": 8, "600 K": 12, "900 K": 9}, "undoped_seebeck_coefficient_with_scattering_by_density_of_states_microvolt_per_K": {"300 K": -36, "600 K": -57, "900 K": -53}, "undoped_seebeck_coefficient_by_axis_microvolt_per_K": {"best conducting": {"300 K": 4, "600 K": 8, "900 K": 11}, "second": {"300 K": 26, "600 K": 44, "900 K": 42}, "third": {"300 K": 3, "600 K": -21, "900 K": -56}}, "undoped_conductivity_over_relaxation_time_1e18_per_ohm_m_s": {"300 K": 12, "600 K": 14, "900 K": 16}, "undoped_conductivity_over_relaxation_time_by_axis_1e18_per_ohm_m_s": {"best conducting": {"300 K": 25, "600 K": 28, "900 K": 32}, "second": {"300 K": 7.0, "600 K": 8.2, "900 K": 10}, "third": {"300 K": 3.7, "600 K": 4.4, "900 K": 5.8}}, "undoped_carriers_of_each_sign_per_cm3": {"300 K": 3.8e+19, "600 K": 4.9e+19, "900 K": 7e+19}, "fermi_level_below_the_valence_band_top_eV": {"300 K": [0.08, 0.09, 0.16, 0.42], "600 K": [0.06, 0.07, 0.14, 0.41], "900 K": [0.04, 0.04, 0.11, 0.4]}, "conductivity_mass_in_electron_masses": {"300 K": [0.28, 0.28, 0.32, 0.48], "600 K": [0.32, 0.32, 0.35, 0.5], "900 K": [0.36, 0.37, 0.38, 0.54]}, "seebeck_mass_in_electron_masses": {"300 K": [0.47, 0.48, 0.62, 0.84], "600 K": [0.61, 0.62, 0.71, 0.79], "900 K": [0.71, 0.72, 0.76, 0.77]}, "highest_power_factor_over_relaxation_time_1e10_W_per_m_K2_s": {"300 K": 6.4, "600 K": 17, "900 K": 26}, "doping_at_that_power_factor_per_cm3": {"300 K": 4e+20, "600 K": 5e+20, "900 K": 6e+20}, "seebeck_coefficient_at_that_power_factor_microvolt_per_K": {"300 K": 48, "600 K": 70, "900 K": 82}, "overlap_of_these_bands_eV": 0.28}, "ground_state": {"method": "r²SCAN", "program": "dft", "energy_above_hull_meV_per_atom": 0, "magnetic_order": "none"}, "notes_on_the_results": {"notes": ["The undoped crystal's own electrons and holes change the coefficient by 10 μV/K or more up to 10²⁰ per cm³ at 300 K, up to 10²⁰ at 600 K and up to 10²⁰ at 900 K, and the second set's often at heavier doping and lower temperature too. Those values hang on the overlap, and on giving electrons and holes the same relaxation time. r²SCAN can close a real gap. HSE06 gives these bands no gap.", "The bands have an overlap of 0.28 eV, against an overlap of 0.20 eV without spin–orbit coupling. A narrow gap or an overlap can change much with the method, and these results with it.", "Within 0.3 eV of their top, the valence bands have maxima at Γ (one valley).", "If the real crystal has a gap, even HSE06 may leave it too narrow or closed, since the structure was relaxed without one, which can move the bonds that set it.", "The undoped values hang on the overlap, and the coefficient above all on the assumption that electrons and holes have the same relaxation time. At 300, 600 and 900 K the two sets disagree even in its sign, so the bands alone don't settle it.", "The highest power factor is sought among the dopings of 10¹⁷ to 10²¹ per cm³ that give the coefficient the carriers' own sign, and leave the Fermi level within 0.5 eV of the overlap. At 300, 600 and 900 K its coefficient is under 100 μV/K in size, so the carriers' own conduction of heat would leave a poor thermoelectric.", "The remaining notes are on the crystal's structure and ground state.", "The ground state's bands, in r²SCAN, touch or overlap only slightly, and that functional can close a real gap."]}, "run_times": {"this_property": ["r²SCAN+SOC single point with band energies, 3 runs (10 atoms, 280 k-points): from 48 s (bands at 229 k-points) to 51 s (bands at 77 k-points) on 16 vCPUs (AMD EPYC), summing to 2.5 min.", "BoltzTraP2, band interpolation and Boltzmann transport (10 atoms, 5 bands, 527 irreducible k-points): 10 s on 4 vCPUs (AMD EPYC).", "BoltzTraP2, band interpolation and search for valleys (10 atoms, 5 bands, 527 irreducible k-points): 6 s on 4 vCPUs (AMD EPYC).", "Together these used 41 vCPU-minutes."]}}